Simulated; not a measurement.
{"formula": "Dy2Rh3Sn5", "space_group": "Cmc2_1", "property": "plasma frequency and Fermi velocity", "method": {"name": "r²SCAN", "program": "Our DFT code and BoltzTraP2 26.3.1", "known_error": "In our tests on 28 metals, its plasma frequencies missed the measured ones by 13% in the median and were mostly too high, most of all in the magnets Fe and FeSn, at 1.7 and 2.6 times the measured."}, "notes": ["BoltzTraP2 interpolated the bands from 651 irreducible k-points. The sums over the Fermi surface are at 300 K, without spin–orbit coupling. The plasma frequency is Drude's, unscreened. All electrons are taken to have one mean free path λ, which isn't calculated. Correlations that make electrons heavier are left out.", "The remaining notes are on the crystal's structure and ground state.", "Dy is calculated as trivalent, with its 4f electrons held in the core, so their moment and levels are left out. Its PAW file is pslibrary's, regenerated with an added f projector that was set by agreement with VASP.", "The ground state's values with spin–orbit coupling are our DFT code's without it, plus the changes that VASP finds in r²SCAN, since our DFT code can't add it with our PAW files that hold 4f electrons in the core."], "structure": {"cell": {"a": 4.401, "b": 26.358, "c": 7.211}, "sites": [["Dy", "4a", 0, 0.0247, 0], ["Dy", "4a", 0, 0.3285, 0.0227], ["Rh", "4a", 0, 0.1064, 0.7461], ["Rh", "4a", 0, 0.2775, 0.5302], ["Rh", "4a", 0, 0.4496, 0.7775], ["Sn", "4a", 0, 0.0962, 0.3755], ["Sn", "4a", 0, 0.2053, 0.8152], ["Sn", "4a", 0, 0.21, 0.2434], ["Sn", "4a", 0, 0.38, 0.4934], ["Sn", "4a", 0, 0.4527, 0.1614]], "relaxed_in": "r²SCAN", "starting_structure": "a calculated one from the Materials Project"}, "values": {"plasma_frequency_eV": 3.19, "rms_fermi_velocity_1e5_m_per_s": 4.49, "resistivity_times_mean_free_path_1e-16_ohm_m2": 23.2, "lowest_plasma_frequency_eV": 1.42, "highest_plasma_frequency_eV": 4.85, "resistivity_times_mean_free_path_along_best_axis_1e-16_ohm_m2": 10.7, "resistivity_times_mean_free_path_along_worst_axis_1e-16_ohm_m2": 99.0}, "ground_state": {"method": "r²SCAN", "program": "our DFT code", "energy_above_hull_meV_per_atom": 0, "magnetic_order_without_4f_moments": "none"}, "notes_on_the_results": {"notes": ["The plasma frequency is 4.85 eV along a, 2.24 along c and 1.42 along b, with a root mean square of 3.19. On their own k-mesh, these sums have 0.40 states per eV and atom at the Fermi level.", "The resistivity times λ is 10.7 × 10⁻¹⁶ Ω m² along a, 39.1 along c and 99.0 along b, with a harmonic mean of 23.2."]}, "run_times": {"this_property": ["Our DFT code, r²SCAN single point with band energies, 7 runs (20 atoms, 120 k-points): from 38 s (bands at 62 k-points) to 3.7 min (bands at 651 k-points) on 16 vCPUs (AMD EPYC), summing to 13 min.", "BoltzTraP2, band interpolation and Boltzmann transport, 4 runs (20 atoms, 10 bands): from 3 s (62 irreducible k-points) to 6 s (651 irreducible k-points) on 4 vCPUs (AMD EPYC), summing to 16 s.", "Together these used 3.6 vCPU-hours."]}}